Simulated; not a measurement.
{"formula": "Be2GeSiAs4", "space_group": "I-4", "property": "Seebeck coefficient against doping and temperature", "of": {"carriers": "holes"}, "method": {"name": "Boltzmann equation at a constant relaxation time, on r²SCAN's bands with spin–orbit coupling", "program": "The DFT code and BoltzTraP2 26.3.1", "known_error": "In our tests on 18 doped crystals with gaps under 1 eV in r²SCAN, it missed 76 measured coefficients by 24 μV/K in the median, and nine in ten by under 100."}, "notes": ["BoltzTraP2 interpolated the bands from 345 k-points that symmetry leaves distinct, and misses further points near the edges by about 2 meV.", "Each mass is that of one parabolic band with as many holes and the same conductivity or Seebeck coefficient. Those are of the holes alone, and count the undoped crystal's own among them.", "The values without an axis are for grains of all orientations side by side.", "While one sign of carrier conducts, the coefficient depends on how the relaxation time changes with energy, and not on its length. The second set of values has scattering in proportion to the density of states, which in doped crystals missed measurements by more, nearly always falling short, and sometimes had the wrong sign.", "Doping only moves the Fermi level in the static crystal's bands, which is crude at 10²¹ per cm³. Phonon drag and polarons are left out, and whether the crystal can be so doped or so heated isn't calculated."], "caution": "Some of these results are doubtful; see the notes after them.", "structure": {"cell": {"a": 5.367, "c": 10.745}, "sites": [["Be", "2a", 0, 0, 0], ["Be", "2c", 0, 0.5, 0.25], ["Ge", "2b", 0, 0, 0.5], ["Si", "2d", 0, 0.5, 0.75], ["As", "8g", 0.2274, 0.2441, 0.1273]], "relaxed_in": "r²SCAN", "starting_structure": "a calculated one from the Open Quantum Materials Database"}, "values": {"net_doping_per_cm3": [1e+18, 1e+19, 1e+20, 1e+21], "seebeck_coefficient_microvolt_per_K": {"300 K": [436, 249, 105, 37], "600 K": [557, 362, 186, 71], "900 K": [513, 430, 245, 102]}, "seebeck_coefficient_with_scattering_by_density_of_states_microvolt_per_K": {"300 K": [328, 161, 52, 18], "600 K": [459, 268, 112, 36], "900 K": [275, 334, 162, 54]}, "seebeck_coefficient_by_axis_microvolt_per_K": {"a": {"300 K": [434, 248, 105, 36], "600 K": [556, 361, 186, 71], "900 K": [502, 429, 244, 101]}, "c": {"300 K": [439, 252, 105, 38], "600 K": [558, 363, 187, 72], "900 K": [537, 432, 247, 103]}}, "conductivity_over_relaxation_time_1e18_per_ohm_m_s": {"300 K": [0.072, 0.72, 6.8, 60], "600 K": [0.068, 0.68, 6.5, 60], "900 K": [0.078, 0.65, 6.4, 59]}, "conductivity_over_relaxation_time_by_axis_1e18_per_ohm_m_s": {"a": {"300 K": [0.074, 0.73, 6.9, 61], "600 K": [0.069, 0.69, 6.7, 60], "900 K": [0.08, 0.66, 6.5, 60]}, "c": {"300 K": [0.068, 0.68, 6.5, 59], "600 K": [0.065, 0.65, 6.3, 59], "900 K": [0.073, 0.62, 6.1, 58]}}, "undoped_seebeck_coefficient_microvolt_per_K": {"600 K": 30, "900 K": 68}, "undoped_seebeck_coefficient_with_scattering_by_density_of_states_microvolt_per_K": {"600 K": -350, "900 K": -242}, "undoped_seebeck_coefficient_by_axis_microvolt_per_K": {"a": {"600 K": -11, "900 K": 34}, "c": {"600 K": 133, "900 K": 153}}, "undoped_conductivity_over_relaxation_time_1e18_per_ohm_m_s": {"600 K": 0.0017, "900 K": 0.042}, "undoped_conductivity_over_relaxation_time_by_axis_1e18_per_ohm_m_s": {"a": {"600 K": 0.0019, "900 K": 0.045}, "c": {"600 K": 0.0015, "900 K": 0.036}}, "undoped_carriers_of_each_sign_per_cm3": {"600 K": 1.2e+16, "900 K": 3.3e+17}, "fermi_level_below_the_valence_band_top_eV": {"300 K": [-0.05, 0.02, 0.12, 0.38], "600 K": [-0.18, -0.06, 0.09, 0.38], "900 K": [-0.33, -0.15, 0.04, 0.36]}, "conductivity_mass_in_electron_masses": {"300 K": [0.39, 0.39, 0.42, 0.47], "600 K": [0.42, 0.42, 0.43, 0.47], "900 K": [0.43, 0.44, 0.44, 0.48]}, "seebeck_mass_in_electron_masses": {"300 K": [0.64, 0.68, 0.82, 1.2], "600 K": [0.82, 0.83, 0.92, 1.2], "900 K": [0.95, 0.96, 1.0, 1.2]}, "highest_power_factor_over_relaxation_time_1e10_W_per_m_K2_s": {"300 K": 8.5, "600 K": 31, "900 K": 61}, "doping_at_that_power_factor_per_cm3": {"300 K": 6e+20, "600 K": 7e+20, "900 K": 9e+20}, "seebeck_coefficient_at_that_power_factor_microvolt_per_K": {"300 K": 47, "600 K": 84, "900 K": 106}, "with_a_coefficient_of_at_least_100_microvolt_per_K": {"highest_power_factor_over_relaxation_time_1e10_W_per_m_K2_s": {"300 K": 7.5, "600 K": 30}, "doping_at_that_power_factor_per_cm3": {"300 K": 1e+20, "600 K": 5e+20}, "seebeck_coefficient_at_that_power_factor_microvolt_per_K": {"300 K": 102, "600 K": 101}}, "gap_of_these_bands_eV": 0.77}, "ground_state": {"method": "r²SCAN", "program": "dft", "energy_above_hull_meV_per_atom": 0, "magnetic_order": "none"}, "notes_on_the_results": {"notes": ["The undoped crystal's own electrons and holes change the coefficient by 10 μV/K or more up to 10¹⁸ per cm³ at 900 K, and the second set's often at heavier doping and lower temperature too. Those values hang on the gap, and on giving electrons and holes the same relaxation time. r²SCAN usually makes a gap too narrow. HSE06 gives these bands a gap of 1.15 eV.", "The bands have a gap of 0.77 eV, against a gap of 0.87 eV without spin–orbit coupling.", "Within 0.3 eV of their top, the valence bands have maxima at Γ (one valley) and at Γ (one valley, 0.03 eV lower).", "The undoped values hang on the gap, and the coefficient above all on the assumption that electrons and holes have the same relaxation time. At 600 and 900 K the two sets disagree even in its sign, so the bands alone don't settle it. At 600 K they hold only for a perfect crystal, since a real one's defects can outnumber so few carriers. At 300 K the gap is too wide for the sums to give them.", "The highest power factor is sought among the dopings of 10¹⁷ to 10²¹ per cm³ that give the coefficient the carriers' own sign, and leave the Fermi level within 0.5 eV of the gap. At 300 and 600 K its coefficient is under 100 μV/K in size, so the carriers' own conduction of heat would leave a poor thermoelectric.", "The remaining notes are on the crystal's structure and ground state.", "At its size, the gap in r²SCAN is typically 20 to 40% too narrow, by our tests, and can be under half the real one."]}, "run_times": {"this_property": ["r²SCAN+SOC single point with band energies, 4 runs (8 atoms, 128 k-points): from 12 s (bands at 27 k-points) to 34 s (bands at 175 k-points) on 16 vCPUs (AMD EPYC), summing to 88 s.", "BoltzTraP2, band interpolation and Boltzmann transport (8 atoms, 14 bands, 345 irreducible k-points): 21 s on 4 vCPUs (AMD EPYC).", "BoltzTraP2, band interpolation and search for valleys (8 atoms, 14 bands, 345 irreducible k-points): 21 s on 4 vCPUs (AMD EPYC).", "Together these used 26 vCPU-minutes."]}}